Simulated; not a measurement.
{"property": "XPS core-level shifts at a defect", "host": "bixbyite Y₂O₃", "formula": "Y2O3", "space_group": "Ia-3", "defect": "Zr on a site of Y next to a vacancy of O", "symbol": "Zr_Y–v_O(+1)", "charge": 1, "series": ["Core-level shifts of Zr in bixbyite Y₂O₃", "Core-level shifts of the host's atoms around a guest on a site of Y next to a vacancy of O in bixbyite Y₂O₃"], "method": "Every value is calculated by DFT, and not measured, in the plane-wave PAW program VASP 6.6.1. The cell has 160 sites, on a lattice from r²SCAN in our DFT code, with one mean-value k-point, a cutoff of 410 eV and the PAW files O, Y_sv and Zr_sv. The start is the lowest state of this charge in an earlier search of many sites, shapes and spins, in r²SCAN and HSE06. Its relaxation is in the meta-GGA r²SCAN, as a closed shell. That state's bonds, charges and core levels are used to choose at most three atoms, within 5.5 Å of the defect. On that structure, r²SCAN, the screened hybrid HSE06 and the GGA PBEsol give each one's binding energy as the difference of two total energies (ΔSCF), without and with a whole core hole. Its electron leaves the cell, the valence electrons relax, and the atoms and the other core electrons are held. The hole has no spin, and there is no spin–orbit coupling. Such an energy holds a constant of the PAW file, so only its shift is given, from a reference in the same supercell. Our own code aligns each cell with the perfect one by its far atoms' core levels, and takes out the potential of a charged defect's images, as Kumagai and Oba's point charges (Phys. Rev. B 89, 195205) in the crystal's calculated static permittivity. Bader charges are from critic2, with the smooth valence density summed in the whole density's basins, so they can differ from all-electron ones. The warm-ups start from neutral atoms' density, which in a charged cell draws a harmless warning from VASP's mixer (BRMIX).", "definitions": "A positive shift is to a higher binding energy. It's that between two peaks of one sample, with one Fermi level, in the limit of few defects. A defect that moves the Fermi level also moves all the peaks together, which isn't counted. A charged defect's own potential is counted, with no screening by free carriers or by a nearby defect of the other sign. The initial-state part is from the Kohn–Sham core level in the ground state, and the screening part is the rest, which is negative where the electrons screen the hole better than at the reference. The final state is the one that an SCF with a closed shell reached, and there are no satellites, widths or intensities. Few atoms lie beside a dilute defect, so a shift doesn't show that its peak could be seen. A small v is a vacancy.", "lab_check": "This method missed its lab check, whose mark was a mean miss of 25%. On 36 shifts of a host's atom with one or two known bonds changed, r²SCAN's mean miss was 0.63 eV, or 56% of the measured shifts' mean size (59% in HSE06 and 52% in PBEsol). Of the 34 that were measured at 0.3 eV or more, it gave 33 the right sign and 1 almost no shift, but it gave the smaller shift of Si–H in silicon the wrong sign. All are lines of O, C, Si, Ge or As, so no metal's line was checked, and none was measured at a lone defect in a bulk crystal. They are of the same bond at a surface, at an interface or in a film, where its strain, screening and charge differ. Our shift was too large in 13 of the 14 where our defect was charged (mostly O–H), and too small in 15 of the 22 where it was neutral. On 6 shifts between two forms of a guest, mostly in heavily doped or implanted samples, r²SCAN's mean miss was 2.55 eV (89%), with every sign right. Most of that miss is from two shifts in SiO₂ between forms of opposite charge, which it made about 2.5 times too large.", "known_error": "In our tests in r²SCAN, a cell about twice as large moved 35 shifts at 16 charged defects by a mean 0.02 eV (1.5% of their mean size) and at most 0.08, and 12 shifts at 6 neutral ones by a mean 0.04 eV (6%) and at most 0.15, at a deep defect in silicon. A cutoff of 600 eV with harder PAW files for the light elements moved 20 shifts by a mean 0.01 eV (0.7%). Like atoms' core levels in the perfect cells differ by up to 0.04 eV, and mostly by under 0.01, so a shift of under 0.1 eV means little. Searching 61 defects again, with three times the random moves, found a lower state at 7 of their 183 stable charges (4%).", "lines": [{"line": "Zr 3d", "atom": "Zr1", "which": "the defect's own Zr", "neighbours_in_r²SCAN": "5 O at 2.08 to 2.22 Å", "Bader_charge_in_r²SCAN_e": 1.7, "against": "the line of Zr_Y(+1) in the same crystal", "shift_eV": {"r²SCAN": -1.08, "HSE06": -1.2, "PBEsol": -0.89}, "agreement_between_methods": "The three methods agree on the sign. They span 0.31 eV, or 29% of their mean size.", "parts_in_r²SCAN_eV": {"initial_state": -0.37, "screening": -0.71}, "alignment_and_images_included_in_r²SCAN_eV": -0.03, "reference_sites_in_r²SCAN": [{"neighbours": "6 O at 2.11 to 2.21 Å", "Bader_charge_e": 2.61}]}, {"line": "O 1s", "atom": "O2", "which": "the O whose bonds the defect changes most, or one of several such, which is on or near a site of its own, 2.1 Å from the nearest part of the defect", "neighbours_in_r²SCAN": "1 Zr at 2.08 Å and 3 Y at 2.33 to 2.39 Å", "Bader_charge_in_r²SCAN_e": -1.45, "against": "the line of O in the perfect crystal", "shift_eV": {"r²SCAN": 0.55, "HSE06": 0.58, "PBEsol": 0.54}, "agreement_between_methods": "The three methods agree on the sign. They span 0.04 eV, or 7% of their mean size.", "parts_in_r²SCAN_eV": {"initial_state": 0.69, "screening": -0.14}, "alignment_and_images_included_in_r²SCAN_eV": 0.24, "reference_sites_in_r²SCAN": [{"neighbours": "4 Y at 2.25 to 2.33 Å", "Bader_charge_e": -1.47}]}, {"line": "Y 3d", "atom": "Y8", "which": "the Y whose bonds the defect changes most, or one of several such, which is on or near a site of its own, 2.3 Å from the nearest part of the defect", "neighbours_in_r²SCAN": "5 O at 2.23 to 2.29 Å", "Bader_charge_in_r²SCAN_e": 2.08, "against": "the line of Y on the same kind of site in the perfect crystal", "shift_eV": {"r²SCAN": 0.03, "HSE06": 0.02, "PBEsol": 0.07}, "shift_from_the_mean_line_of_all_its_sites_eV": {"r²SCAN": 0.11, "HSE06": 0.1, "PBEsol": 0.15}, "agreement_between_methods": "The three methods agree that it's within 0.1 eV of zero. They span 0.05 eV.", "parts_in_r²SCAN_eV": {"initial_state": 0.37, "screening": -0.34}, "alignment_and_images_included_in_r²SCAN_eV": 0.24, "reference_sites_in_r²SCAN": [{"is_this_atom's": true, "share": 0.25, "neighbours": "6 O at 2.28 Å", "Bader_charge_e": 2.21, "shift_from_the_mean_eV": 0.08}, {"share": 0.75, "neighbours": "6 O at 2.25 to 2.33 Å", "Bader_charge_e": 2.2, "shift_from_the_mean_eV": -0.03}]}], "structure_in_r²SCAN": {"shape": "One Zr lies on a 6-fold site of Y, with 5 O at 2.08 to 2.22 Å. A 4-fold site of O is empty, 2.38 Å from the Zr. The site of Y that holds Zr is of kind 2 of 2, which has 6 O at 2.25 to 2.33 Å in the perfect crystal.", "largest_force_eV_per_Å": 0.02, "triplet_above_the_closed_shell_at_this_structure_and_k_point_eV": 1.03, "nearest_and_most_shifted_atoms": {"columns": "atom, x, y and z (Å from the defect's middle), Bader charge (e), and initial-state shift (eV; O 1s, Y 3d and Zr 3d) from its own site in the perfect crystal, or for one of the defect's own atoms from its reference", "rows": ["Zr1 0.431 0.722 0.841 +1.70 -0.37", "O2 1.927 1.638 -0.286 -1.45 +0.69", "O3 1.932 -0.299 1.868 -1.44 +0.67", "O4 -0.380 1.993 2.320 -1.43 +0.68", "O5 -0.826 2.017 -0.428 -1.47 +0.62", "O6 -0.827 -0.731 1.956 -1.46 +0.56", "Y7 0.774 -2.365 -1.901 +2.05 +0.36", "Y8 -1.967 0.686 -1.905 +2.08 +0.37", "Y9 -1.937 -2.000 0.453 +2.10 +0.33", "O10 -0.535 -3.540 -0.395 -1.48 +0.30", "O11 -3.267 -0.387 -0.393 -1.47 +0.31", "O12 1.887 -0.751 -2.946 -1.48 +0.24", "O13 -0.866 -3.152 -3.259 -1.47 +0.20", "O14 -0.561 1.707 -3.361 -1.47 +0.26", "O15 -2.963 -0.825 -3.260 -1.47 +0.24", "Y16 0.720 -1.641 3.413 +2.20 +0.35", "Y17 0.716 2.943 -1.873 +2.20 +0.37"]}, "references": {"Zr_Y(+1)": "One Zr lies on a 6-fold site of Y, with 6 O at 2.11 to 2.21 Å. The site of Y that holds Zr is of kind 2 of 2, which has 6 O at 2.25 to 2.33 Å in the perfect crystal."}, "primitive_cell_Å": ["5.3045 5.3045 5.3045", "5.3045 -5.3045 -5.3045", "-5.3045 5.3045 -5.3045"], "supercell_matrix": [[-1, 1, 0], [0, -1, 1], [1, 2, 1]], "nearest_image_Å": 15}, "run_times": ["r²SCAN relaxation in VASP, with core levels and a triplet's single point, 2 runs (159 to 160 atoms): 1,080 to 1,670 s each on 16 vCPUs (AMD EPYC).", "r²SCAN relaxation of the perfect cell in VASP, with core levels and Bader charges (160 atoms): 566 s on 16 vCPUs (AMD EPYC).", "r²SCAN single point in VASP, and its Bader charges in critic2, 3 runs (159 to 160 atoms): 595 to 779 s each on 16 vCPUs (AMD EPYC, Intel Xeon).", "r²SCAN single points without a core hole and with each, in VASP, from a semilocal warm-up, 4 runs (159 to 160 atoms): 897 to 3,636 s each on 16 vCPUs (AMD EPYC, Intel Xeon).", "HSE06 single point without a core hole, in VASP, from a semilocal warm-up, 3 runs (159 to 160 atoms): 3,100 to 5,290 s each on 16 vCPUs (AMD EPYC).", "HSE06 single point with a core hole, in VASP, from a semilocal warm-up, 7 runs (159 to 160 atoms): 2,647 to 4,501 s each on 16 vCPUs (AMD EPYC, Intel Xeon).", "PBEsol single points without a core hole and with each, in VASP, from a semilocal warm-up, 4 runs (159 to 160 atoms): 494 to 1,899 s each on 16 vCPUs (AMD EPYC).", "PBEsol single point without a core hole, in VASP, from a semilocal warm-up (160 atoms): 256 s on 16 vCPUs (AMD EPYC)."]}